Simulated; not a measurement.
{"formula": "Tb6OsI10", "space_group": "P-1", "property": "phonon spectrum", "method": {"name": "harmonic phonons by finite displacements in r²SCAN+rVV10", "program": "Our DFT code for the forces and phonopy 4.13 for the interpolation, with our own scripts for the force constants and sums", "known_error": "In our tests on crystals that r²SCAN makes magnetic metals, the highest optical frequency at Γ, without any longitudinal shift, was typically 4% from the measured one and at worst 19% (12 crystals), but it gave a stable ferromagnet (hcp Co) a large imaginary mode in two programs."}, "notes": ["The force constants are from frozen waves at 8 distinct wavevectors, on a superlattice that is at least 15 Å across. The softest waves were calculated again with more k-points.", "The electrons are smeared by 0.15 eV, which weakens any anomaly that comes from the Fermi surface.", "The sums over the modes are given whether or not the crystal survives to each temperature, and leave out anharmonicity, thermal expansion, the electrons' part and the spins' part.", "The sums also lack the part of the 4f electrons that are held in the core.", "The k-points can move a metal's low modes far: in our tests a denser mesh raised one by half in one metal, and made a large imaginary one real in another.", "The spectrum is that of this magnetic state, and weak moments that the real metal lacks could hide an instability.", "An instability that the Fermi surface causes between the calculated wavevectors could be missed, as could a weak one to a uniform strain.", "The Debye temperature is that of a Debye spectrum with the same mean frequency, and can lie far from the usual one, which rests on the sound waves.", "The dispersion's lines are in the reciprocal axes of the conventional cell, and run from Γ up to the wave that doubles the primitive cell. A point with * is interpolated, which is least sure for the lowest branches, and can make a real mode imaginary.", "Wavevectors q are in the reciprocal axes of the conventional cell.", "Our tests of these vibrations against measurement had no crystal with a partly filled 4f shell in the core.", "The values leave out spin–orbit coupling.", "The remaining notes are on the crystal's structure and ground state.", "Tb is calculated as trivalent, with its 4f electrons held in the core, so their moment and levels are left out. Its PAW file is pslibrary's, regenerated with an added f projector that was set by agreement with VASP.", "The ground state leaves out spin–orbit coupling, which may narrow or close its gap.", "r²SCAN+rVV10 can choose the wrong magnetic order, or give one to a crystal that really has none."], "caution": "Some of these results are doubtful; see the notes after them.", "structure": {"cell": {"a": 7.635, "b": 9.559, "c": 9.576, "alpha": 107.63, "beta": 97.19, "gamma": 105.31}, "sites": [["Tb", "2i", 0.0292, 0.7147, 0.9153], ["Tb", "2i", 0.1136, 0.039, 0.7586], ["Tb", "2i", 0.3625, 0.1312, 0.1721], ["Os", "1a", 0, 0, 0], ["I", "2i", 0.0885, 0.3709, 0.8149], ["I", "2i", 0.2028, 0.7302, 0.6403], ["I", "2i", 0.2695, 0.09, 0.4654], ["I", "2i", 0.3633, 0.4623, 0.2771], ["I", "2i", 0.4525, 0.8112, 0.094]], "relaxed_in": "r²SCAN+rVV10", "starting_structure": "a calculated one from the Materials Project"}, "values": {"has_imaginary_modes": false, "highest_frequency_cm-1": 189, "optical_frequencies_at_gamma_cm-1": [35, 40, 40, 42, 44, 47, 50, 52, 55, 56, 57, 58, 60, 64, 64, 71, 72, 76, 80, 82, 84, 87, 89, 90, 93, 94, 101, 102, 104, 107, 108, 108, 110, 113, 116, 117, 123, 123, 126, 129, 131, 138, 140, 143, 159, 168, 174, 177], "frequencies_at_zone_boundary_cm-1": {"q = (0, 0, 1/2)": [19, 21, 28, 35, 36, 40, 40, 45, 46, 48, 49, 54, 56, 56, 58, 61, 65, 65, 72, 74, 78, 78, 81, 82, 85, 88, 90, 92, 97, 99, 101, 102, 105, 105, 108, 110, 113, 117, 118, 123, 124, 128, 129, 132, 138, 142, 143, 151, 167, 175, 189], "q = (0, 1/2, 0)": [19, 21, 30, 34, 35, 38, 40, 41, 47, 50, 51, 56, 57, 60, 61, 61, 64, 66, 72, 72, 78, 79, 79, 82, 82, 87, 90, 93, 95, 98, 100, 103, 104, 108, 108, 110, 112, 116, 118, 122, 124, 128, 129, 132, 136, 143, 144, 154, 169, 176, 186], "q = (0, 1/2, 1/2)": [24, 24, 30, 35, 38, 39, 42, 45, 46, 51, 51, 53, 58, 59, 61, 62, 66, 66, 72, 73, 77, 78, 79, 81, 82, 89, 89, 91, 95, 96, 97, 102, 102, 104, 110, 110, 113, 116, 118, 122, 126, 127, 128, 131, 137, 142, 147, 154, 167, 181, 185], "q = (1/2, 0, 0)": [26, 28, 33, 34, 40, 42, 42, 44, 45, 46, 49, 51, 53, 53, 56, 58, 60, 65, 67, 69, 79, 83, 84, 86, 87, 87, 94, 94, 96, 98, 99, 103, 107, 107, 110, 111, 112, 115, 118, 124, 125, 126, 128, 130, 136, 142, 142, 151, 172, 174, 181], "q = (1/2, 1/2, 0)": [29, 30, 34, 37, 39, 40, 43, 43, 47, 48, 50, 53, 54, 57, 58, 59, 59, 65, 67, 68, 79, 80, 82, 84, 85, 88, 92, 92, 97, 98, 100, 101, 106, 106, 109, 110, 111, 114, 117, 123, 126, 128, 129, 131, 139, 142, 145, 150, 172, 178, 180], "q = (1/2, 1/2, 1/2)": [29, 33, 36, 36, 38, 43, 45, 45, 47, 50, 52, 52, 54, 57, 58, 60, 63, 65, 68, 69, 78, 79, 80, 84, 85, 88, 89, 90, 95, 98, 100, 104, 104, 105, 106, 108, 110, 115, 116, 123, 127, 128, 129, 131, 142, 143, 144, 147, 175, 178, 181], "q = (1/2, 0, 1/2)": [30, 32, 34, 36, 37, 40, 40, 44, 46, 48, 49, 52, 54, 57, 59, 59, 61, 64, 67, 68, 78, 83, 84, 85, 86, 88, 90, 92, 96, 97, 101, 102, 102, 107, 109, 112, 113, 115, 116, 123, 124, 127, 130, 132, 137, 140, 143, 151, 173, 174, 182]}, "dispersion_cm-1": {"(ζ, 0, 0)": {"ζ = 0": [0, 0, 0, 35, 40, 40, 42, 44, 47, 50, 52, 55, 56, 57, 58, 60, 64, 64, 71, 72, 76, 80, 82, 84, 87, 89, 90, 93, 94, 101, 102, 104, 107, 108, 108, 110, 113, 116, 117, 123, 123, 126, 129, 131, 138, 140, 143, 159, 168, 174, 177], "ζ = 1/4*": [15, 16, 28, 35, 39, 40, 42, 43, 46, 48, 50, 52, 55, 55, 56, 58, 63, 65, 68, 71, 78, 81, 82, 86, 87, 88, 91, 94, 96, 99, 102, 104, 105, 108, 109, 112, 112, 114, 120, 121, 124, 126, 129, 131, 137, 141, 143, 154, 171, 175, 177], "ζ = 1/2": [26, 28, 33, 34, 40, 42, 42, 44, 45, 46, 49, 51, 53, 53, 56, 58, 60, 65, 67, 69, 79, 83, 84, 86, 87, 87, 94, 94, 96, 98, 99, 103, 107, 107, 110, 111, 112, 115, 118, 124, 125, 126, 128, 130, 136, 142, 142, 151, 172, 174, 181]}, "(0, ζ, 0)": {"ζ = 0": [0, 0, 0, 35, 40, 40, 42, 44, 47, 50, 52, 55, 56, 57, 58, 60, 64, 64, 71, 72, 76, 80, 82, 84, 87, 89, 90, 93, 94, 101, 102, 104, 107, 108, 108, 110, 113, 116, 117, 123, 123, 126, 129, 131, 138, 140, 143, 159, 168, 174, 177], "ζ = 1/4*": [12, 13, 24, 34, 37, 39, 41, 44, 46, 50, 52, 56, 57, 58, 59, 61, 63, 65, 71, 72, 77, 79, 81, 83, 85, 88, 90, 93, 95, 99, 101, 102, 106, 108, 109, 111, 112, 116, 118, 123, 124, 127, 129, 132, 137, 141, 144, 156, 169, 176, 181], "ζ = 1/2": [19, 21, 30, 34, 35, 38, 40, 41, 47, 50, 51, 56, 57, 60, 61, 61, 64, 66, 72, 72, 78, 79, 79, 82, 82, 87, 90, 93, 95, 98, 100, 103, 104, 108, 108, 110, 112, 116, 118, 122, 124, 128, 129, 132, 136, 143, 144, 154, 169, 176, 186]}, "(0, 0, ζ)": {"ζ = 0": [0, 0, 0, 35, 40, 40, 42, 44, 47, 50, 52, 55, 56, 57, 58, 60, 64, 64, 71, 72, 76, 80, 82, 84, 87, 89, 90, 93, 94, 101, 102, 104, 107, 108, 108, 110, 113, 116, 117, 123, 123, 126, 129, 131, 138, 140, 143, 159, 168, 174, 177], "ζ = 1/4*": [12, 13, 23, 33, 37, 40, 43, 44, 47, 48, 52, 54, 56, 56, 58, 61, 64, 65, 71, 72, 77, 80, 81, 83, 85, 89, 91, 92, 95, 100, 102, 104, 105, 107, 108, 111, 113, 116, 118, 123, 124, 126, 129, 131, 138, 141, 143, 154, 168, 175, 183], "ζ = 1/2": [19, 21, 28, 35, 36, 40, 40, 45, 46, 48, 49, 54, 56, 56, 58, 61, 65, 65, 72, 74, 78, 78, 81, 82, 85, 88, 90, 92, 97, 99, 101, 102, 105, 105, 108, 110, 113, 117, 118, 123, 124, 128, 129, 132, 138, 142, 143, 151, 167, 175, 189]}}, "density_of_states": {"bin_width_cm-1": 10, "percent_of_modes": [0, 1, 3, 7, 9, 10, 7, 5, 9, 8, 9, 8, 8, 4, 5, 1, 1, 4, 1]}, "mean_frequency_cm-1": 89, "mean_frequency_by_element_cm-1": {"Tb": 100, "Os": 141, "I": 78}, "debye_temperature_of_the_mean_frequency_K": 172, "widest_gap_cm-1": 8, "branch_groups": [{"branches": 48, "range_cm-1": [0, 159], "kinetic_energy_percent": {"I": 62, "Tb": 35}}, {"branches": 3, "range_cm-1": [167, 189], "kinetic_energy_percent": {"Os": 65, "Tb": 33}}], "zero_point_energy_meV_per_atom": 16.6, "vibrational_free_energy_meV_per_atom": {"50 K": 15, "100 K": 6, "200 K": -28, "298 K": -73, "600 K": -257, "1000 K": -560}, "vibrational_entropy_J_per_K_mol_atoms": {"50 K": 10.7, "100 K": 23.5, "200 K": 39.4, "298 K": 49.1, "600 K": 66.3, "1000 K": 79.1}, "isochoric_heat_capacity_J_per_K_mol_atoms": {"50 K": 15.0, "100 K": 21.4, "200 K": 23.9, "298 K": 24.5, "600 K": 24.8, "1000 K": 24.9}, "isochoric_specific_heat_at_298_K_J_per_g_K": 0.173, "mean_on_site_force_constant_N_per_m": {"Tb": 109, "Os": 253, "I": 53}, "rms_displacement_along_one_axis_at_298_K_Å": {"Tb": 0.11, "Os": 0.092, "I": 0.139}, "rms_displacement_along_one_axis_at_0_K_Å": {"Tb": 0.037, "Os": 0.03, "I": 0.046}, "rms_displacement_by_axis_at_298_K_Å": {"Tb": {"a": 0.108, "b": 0.108, "c": 0.109}, "Os": {"a": 0.091, "b": 0.089, "c": 0.091}, "I": {"a": 0.142, "b": 0.138, "c": 0.137}}}, "ground_state": {"method": "r²SCAN+rVV10", "program": "our DFT code", "energy_above_hull_meV_per_atom": 0, "magnetic_order_without_4f_moments": "ferromagnetic", "kind_of_order_is_decided_in_this_method": false}, "notes_on_the_results": {"notes": ["The zone's boundary is listed only where a wave doubles the cell. The softest mode there has 47% of its kinetic energy on I and 44% on Tb.", "It's calculated as a metal, without LO–TO splitting, so if the real crystal has a gap, the top of each band of modes may be too low.", "The forces are those of its calculated ferromagnetic order at 0 K.", "The remaining notes are on the crystal's structure and ground state.", "The magnetic order is undecided, since a rougher run with opposed spins, which are slight within the atomic spheres, ended near or below parallel spins and wasn't followed up.", "A further run in VASP shows that spin–orbit coupling may open, close or invert a gap in the ground state.", "In r²SCAN+rVV10, a gap as narrow as this crystal's is often half the real one, or less."]}, "run_times": {"this_property": ["Our DFT code, r²SCAN+rVV10 single point, 245 runs (spin-polarised): from 78 s (17 atoms, 96 k-points) to 24 min (34 atoms, 48 k-points) on 16 vCPUs, summing to 26 h.", "Our DFT code, r²SCAN+rVV10 single point, 54 runs (34 atoms, 128 k-points, spin-polarised): 4.2 to 14 min each on 32 vCPUs, summing to 5.0 h.", "phonopy, phonon spectrum and thermal properties from given force constants (17 atoms): 3 s on 4 vCPUs (AMD EPYC).", "phonopy, phonon density of states from given force constants (17 atoms): 2 s on 4 vCPUs (AMD EPYC).", "phonopy, phonon dispersion from given force constants (17 atoms): 2 s on 4 vCPUs (AMD EPYC).", "Together these used 582 vCPU-hours."]}}